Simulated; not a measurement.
{"formula": "C16H12O11U", "space_group": "P-1", "property": "orbital make-up of the electronic states", "method": {"name": "r²SCAN+rVV10, with Löwdin's projections of the states", "program": "our DFT code", "known_error": "In our tests on 61 crystals, our DFT code and VASP agreed within 0.05 eV on a centre and 1 point on a share nine times in ten, but another choice of orbitals often changes a share by 10 to 60% of itself, and typically moves a centre by 0.1 eV, or by 0.3 for an early metal's d and 0.7 for a metal's p."}, "notes": ["Our DFT code projects the states on free atoms' orbitals, made orthogonal by Löwdin's method, and our own script averages over energy, so counts and shares are approximate.", "A shell's centre is the mean energy of the middle 80% of its filled states, over all its element's atoms, and its marks are the means around their 10% and 90% points. Its count includes its share of the bonds, so a formally empty shell has one too.", "What a shell has below the lowest energy that is counted, as in the 2s bands of N, O and F, is left out, so its count can be short.", "Energies are from the valence-band top, and states are counted down to −12 eV. A shell may have gaps between its marks, so its centre is a mean and needn't be a level. Weight in a distant band can pull a mark far out, and the centre too.", "In reality the 5f states of U are much changed by spin–orbit coupling and by correlation, which are left out, so their figures are only a rough guide.", "The shares of the highest filled and the lowest empty state are means over any states that are degenerate with them. Those within 0.3 eV can differ, since a flatter band nearby can outweigh that state.", "The rest of the states lies in shells that aren't named, such as most elements' outer s, or in no orbital, as between the atoms. Most metals' empty p shells aren't projected on, so their neighbours' counts and shares take in part of that weight.", "The d shell of U is wide enough to take in part of the neighbours' states, so its weight in the filled states can be too high.", "The remaining notes are on the crystal's structure and ground state.", "In a crystal of molecules, the gap in r²SCAN+rVV10 was typically 35 to 45% narrower than by G₀W₀ in our tests.", "With spin–orbit coupling a gap in r²SCAN+rVV10 is usually too narrow, so it needn't be nearer the real one than the gap without."], "caution": "The crystal's structure or ground state is in some doubt; see the notes after the results.", "values": {"filled_shells": {"U 6d": {"electrons_per_atom": 1.7, "centre_eV": -3.69, "lower_mark_eV": -6.9, "upper_mark_eV": -1.9}, "U 5f": {"electrons_per_atom": 2.6, "centre_eV": -1.8, "lower_mark_eV": -4.3, "upper_mark_eV": -0.6}, "H 1s": {"electrons_per_atom": 0.6, "centre_eV": -5.66, "lower_mark_eV": -9.9, "upper_mark_eV": -2.5}, "C 2p": {"electrons_per_atom": 2.6, "centre_eV": -4.43, "lower_mark_eV": -9.3, "upper_mark_eV": -0.5}, "O 2p": {"electrons_per_atom": 4.6, "centre_eV": -3.34, "lower_mark_eV": -7.6, "upper_mark_eV": -1.0}}, "shares_within_0.3_eV_of_the_valence_band_top_percent": {"C 2p": 87, "O 2p": 11, "U 5f": 1, "the rest": 1}, "shares_within_0.3_eV_of_the_conduction_band_bottom_percent": {"U 5f": 95, "O 2p": 3, "C 2p": 1, "the rest": 1}, "shares_of_the_highest_filled_state_percent": {"C 2p": 91, "O 2p": 9}, "shares_of_the_lowest_empty_state_percent": {"U 5f": 93, "C 2p": 6, "O 2p": 1}}, "structure": {"cell": {"a": 6.557, "b": 10.442, "c": 13.056, "alpha": 84.92, "beta": 82.57, "gamma": 71.11}, "sites": [["U", "2i", 0.0847, 0.3135, 0.3422], ["H", "2i", 0.164, 0.5752, 0.8429], ["H", "2i", 0.0902, 0.348, 0.8151], ["H", "2i", -0.072, 0.6509, 0.894], ["H", "2i", 0.1921, 0.0876, 0.1109], ["H", "2i", 0.2214, 0.0709, 0.5733], ["H", "2i", 0.288, 0.92, 0.8882], ["H", "2i", 0.3039, 0.8722, 0.1425], ["H", "2i", 0.3082, 0.877, 0.7029], ["H", "2i", 0.3138, 0.8516, 0.4719], ["H", "2i", 0.3878, 0.6099, 0.9817], ["H", "2i", 0.4471, 0.603, 0.4728], ["H", "2i", 0.4835, 0.5131, 0.6931], ["C", "2i", 0.0959, 0.3376, 0.6096], ["C", "2i", 0.1382, 0.2452, 0.7901], ["C", "2i", 0.1491, 0.2212, 0.6863], ["C", "2i", 0.1856, 0.1671, 0.9714], ["C", "2i", 0.1898, 0.1367, 0.8626], ["C", "2i", 0.2118, 0.0882, 0.6547], ["C", "2i", 0.2283, 0.0275, 0.3124], ["C", "2i", 0.2488, 0.0039, 0.8313], ["C", "2i", 0.26, 0.9801, 0.7272], ["C", "2i", 0.3036, 0.8784, 0.3074], ["C", "2i", 0.3363, 0.8146, 0.2149], ["C", "2i", 0.3429, 0.8008, 0.4001], ["C", "2i", 0.4151, 0.6734, 0.2155], ["C", "2i", 0.4186, 0.6607, 0.4002], ["C", "2i", 0.455, 0.6014, 0.1194], ["C", "2i", 0.4578, 0.5964, 0.3079], ["O", "2i", 0.0111, 0.6069, 0.8303], ["O", "2i", 0.0283, 0.4557, 0.6425], ["O", "2i", 0.1218, 0.3147, 0.5149], ["O", "2i", 0.177, 0.28, -0.0041], ["O", "2i", 0.1862, 0.689, 0.628], ["O", "2i", 0.1836, 0.1079, 0.233], ["O", "2i", 0.1941, 0.0635, 0.038], ["O", "2i", 0.2073, 0.0781, 0.3992], ["O", "2i", 0.355, 0.3136, 0.3064], ["O", "2i", 0.3515, 0.6695, 0.0426], ["O", "2i", 0.4235, 0.5175, 0.8867]], "relaxed_in": "r²SCAN+rVV10", "starting_structure": "a measured one from the Crystallography Open Database"}, "ground_state": {"method": "r²SCAN+rVV10", "program": "our DFT code", "energy_above_hull_meV_per_atom": 148, "magnetic_order": "none"}, "notes_on_the_results": {"notes": ["The remaining notes are on the crystal's structure and ground state.", "Its volume ends 6% smaller than in the measured structure from which it began. The calculation leaves out thermal and zero-point expansion.", "The ground state's band edges weren't searched for again with spin–orbit coupling, so its gap with that may be too wide."]}, "run_times": {"this_property": ["Our DFT code, r²SCAN+rVV10 single point with density of states (80 atoms, 36 k-points, 270-point k-mesh for the density of states): 10 min on 16 vCPUs (Intel Xeon)."]}}